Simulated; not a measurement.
{"step": "cyclo[C(CH3)(O)CHCHCHCHCH]* → CH3C(O)CHCHCHCHCH*", "face": "Mo(110)", "about": "Part of a network of reactions for the thermal atomic layer deposition of Mo on itself. The slab was cut from the crystal at rev-vdW-DF2's lattice (a = 3.149 Å), and is 6.7 Å thick, with its lowest 50% of atoms held. In rev-vdW-DF2's tests of this slab with Cl, CO and an adatom, a finer k-mesh than the energies' moved an energy of adsorption by up to 0.03 eV (1.5%), a wider cell (where the site was the same) by 0.02 eV (0.8%), and more held layers by 0.02 eV (0.9%), where the percentages are of those energies' mean size. ", "method": "Plane-wave PAW DFT in our DFT code. rev-vdW-DF2 made the structures and vibrations, from starts that learned potentials proposed, and r²SCAN+rVV10, optB88-vdW and RPBE are single points on those structures. optB88-vdW is close kin to rev-vdW-DF2, so their agreement shows little, and RPBE has no dispersion, so it binds large fragments too weakly. A star marks what is adsorbed. Each fragment is alone in its cell on a clean face, where a film that grows is crowded and rough. Energies are electronic, with no zero-point energy unless they say so. The slab is Mo64, with its lowest 32 atoms held, in a cell of 1.12 nm² by 25 Å, with a dipole correction. Its k-mesh is 2×2 shifted for structures and 3×3 for energies, which are extrapolated from a Gaussian smearing of 0.2 eV. Each energy had a search for lower electronic states. rev-vdW-DF2's also tested for a magnet, and the other methods have spin only where it found one. Wavenumbers are with the slab held still, so by the reduced mass the stretch of a bond to one of its atoms is too low, by up to about half where that atom is much the lighter. Reactants and products are each at their lowest found, and apart, from runs that aren't among those timed here. Atoms count as bonded within 1.22 times the sum of their covalent radii plus 0.1 Å, and hollows of different stacking aren't told apart.", "search": "The learned potential PET-MAD began 18 scans and 40 guesses with the bonds half made, and refined the lowest, which it also tried at 24 other places. Another learned potential climbed from 32 copies of the lowest tops. DFT tried 4 of the lowest paths, and a lower one may exist. Moves between sites and conformers are taken to be faster than the step. One calculator jumped between all these structures, which is the likely cause of any warning on its trajectory's energy.", "known_errors": ["Against 15 barriers of small molecules on Ru, Rh, Ir and NiAl, derived from measurements (three are those of functionals that match molecular beams, one of them RPBE), the mean absolute error was 0.41 eV (46% of the mean size) in rev-vdW-DF2, 0.50 (55%) in r²SCAN+rVV10, 0.35 (39%) in optB88-vdW and 0.16 (18%) in RPBE. On average rev-vdW-DF2 put the 7 from the gas 0.56 eV (77%) too low, the 5 splittings on the surface 0.29 eV (31%) too low and the 3 recombinations 0.28 eV (22%) too high. In rev-vdW-DF2, 29 differences between them of over 0.2 eV (0.87 on average) were 58% off, and 86% had the right sign. So rev-vdW-DF2 missed our pass mark (0.2 eV and 25%, with differences under 50% off and 85% right in sign). RPBE met it. Trends between faces are barely tested. No measured case had a halogen, a precursor or a large ligand, or was on Mo or a silicide.", "A random 162 steps were searched again on PET-MAD alone, about three times as hard and from another seed. In rev-vdW-DF2 its top was over 0.1 eV lower (about 14% of a typical barrier) in 24, and that much higher in 11. Only 10 of the lower ones were converged saddles that lead to the products, and those were at most 0.5 eV lower.", "As a test of the program alone, VASP made r²SCAN+rVV10 single points on the same structures for 1099 steps of smaller fragments without spin. Its barriers differed from our DFT code's by a mean 0.004 eV (0.6% of their mean size), and by at most 0.03."], "outcome": "The top is a saddle that was converged on DFT's forces, with a negative curvature along its mode. DFT relaxations from its two sides gave the structures before and after it. Those could stop at 0.05 eV/Å, so either may be a shelf and no true minimum.", "top_above_the_reactants_eV": {"rev-vdW-DF2": 0.47, "r²SCAN+rVV10": 0.45, "optB88-vdW": 0.52, "RPBE": 0.54, "range": "0.09 eV, 18% of their mean size (0.07 eV without RPBE)"}, "reaction_energy_eV": {"rev-vdW-DF2": -0.46, "r²SCAN+rVV10": -0.55, "optB88-vdW": -0.4, "RPBE": -0.41, "range": "0.15 eV, 33% of their mean size (0.15 eV without RPBE)", "signs": "agree"}, "rates": {"about": "By transition-state theory, at kT/h over the highest in free energy of the top and the two sides, with no tunnelling, diffusion or count of equivalent paths. Where two fragments meet, a constant is per site, and is to be multiplied by both coverages. The adsorbate's atoms vibrate harmonically on a rigid slab, with imaginary modes and those under 50 cm⁻¹ raised to that, which understates the entropy of what is loosely bound.", "°C": [200, 300, 400], "forward": {"rev-vdW-DF2_zero_point_change_to_the_top_eV": -0.07, "rev-vdW-DF2_prefactor_over_the_top_at_300_°C_per_s": "7.8e+12", "log10_rate_constant_per_s": {"rev-vdW-DF2": [8.6, 9.4, 10.0], "r²SCAN+rVV10": [8.8, 9.6, 10.1], "optB88-vdW": [8.1, 9.0, 9.6], "RPBE": [7.9, 8.8, 9.4], "range": [0.9, 0.8, 0.7], "range_without_RPBE": [0.7, 0.6, 0.5]}}, "backward": {"rev-vdW-DF2_zero_point_change_to_the_top_eV": 0.04, "rev-vdW-DF2_prefactor_over_the_top_at_300_°C_per_s": "6.2e+12", "log10_rate_constant_per_s": {"rev-vdW-DF2": [2.5, 4.3, 5.6], "r²SCAN+rVV10": [1.6, 3.6, 5.0], "optB88-vdW": [2.6, 4.4, 5.6], "RPBE": [2.2, 4.1, 5.4], "range": [1.0, 0.8, 0.6], "range_without_RPBE": [1.0, 0.8, 0.6]}}}, "in_rev-vdW-DF2": {"apart": {"cyclo[C(CH3)(O)CHCHCHCHCH]*": "O to 2 Mo; C to 1 Mo (×2); C to 2 Mo (×3)", "CH3C(O)CHCHCHCHCH*": "C to 3 Mo (×2); C to 1 Mo (×3); H to 1 Mo (×2); C to 2 Mo; O to 2 Mo"}, "along_the_path": {"before": {"eV_against_the_top_on_the_structures_mesh": -0.39, "parting_C5–C15_Å": 1.55, "bonded": "C to 1 Mo (×3); O to 3 Mo; C to 2 Mo (×2); C to 3 Mo"}, "top": {"eV_against_the_top_on_the_structures_mesh": 0.0, "parting_C5–C15_Å": 2.02, "bonded": "C to 1 Mo (×3); O to 2 Mo; C to 2 Mo (×2); H to 1 Mo (×2); C to 3 Mo"}, "after": {"eV_against_the_top_on_the_structures_mesh": -0.25, "parting_C5–C15_Å": 2.62, "bonded": "C to 1 Mo (×3); O to 2 Mo; C to 2 Mo (×2); H to 1 Mo (×2); C to 3 Mo"}}, "at_the_top": {"bonds_to_the_slab_Å": {"C5–Mo(s)": [2.29], "O6–Mo(s)": [2.15, 2.23], "C7–Mo(s)": [2.36, 2.36], "H8–Mo(s)": [2.16], "C9–Mo(s)": [2.3], "C11–Mo(s)": [2.63, 2.64], "C13–Mo(s)": [2.2], "C15–Mo(s)": [2.22, 2.31, 2.34], "H16–Mo(s)": [2.13]}, "own_bonds_Å": {"C1–C5": 1.51, "C5–O6": 1.39, "C5–C7": 1.5, "C7–C9": 1.48, "C9–C11": 1.43, "C11–C13": 1.44, "C13–C15": 1.46}, "bader_charge_e": -1.75, "bader_charges_e": {"C1": 0.05, "C5": 0.47, "O6": -1.12, "C7": -0.32, "C9": -0.19, "C11": -0.14, "C13": -0.18, "C15": -0.53}, "work_function_eV": {"clean": 4.84, "with_it": 3.92}, "d_band_centre_of_the_bonded_atoms_when_clean_eV": -0.21, "largest_move_of_a_slab_atom_Å": 0.13, "wavenumbers_cm-1": "280i 95 143 173 215 228 236 270 304 368 415 441 470 511 529 536 564 668 696 754 798 824 878 884 903 963 987 1025 1074 1108 1117 1145 1164 1227 1315 1348 1350 1394 1421 1430 2561 2595 2934 3006 3045 3051 3051 3064", "structure_Å": "C1 0.00 0.00 3.76; H2 -0.03 -1.09 3.86; H3 0.91 0.39 4.23; H4 -0.88 0.43 4.26; C5 -0.07 0.41 2.31; O6 -1.15 -0.16 1.64; C7 0.21 1.82 1.89; H8 -0.68 2.48 2.11; C9 1.51 2.43 2.27; H10 1.50 3.38 2.80; C11 2.68 1.62 2.38; H12 3.56 2.08 2.84; C13 2.70 0.18 2.28; H14 3.45 -0.37 2.87; C15 1.59 -0.53 1.65; H16 1.44 -1.58 2.07; Mo(s) 0.33 0.34 0.05; Mo(s) -2.46 0.44 0.05; Mo(s) -0.63 2.95 0.00; Mo(s) 2.17 2.88 0.11; Mo(s) 3.10 0.32 0.12; Mo(s) 1.36 -2.22 0.05"}}, "run_times": ["a search for a fragment's poses with the learned potential PET-MAD (80 atoms): 585 s on 16 vCPUs (Intel Xeon).", "a search for a step's saddles with the learned potential PET-MAD (80 atoms): 639 s on 16 vCPUs (AMD EPYC).", "rev-vdW-DF2 search for a saddle and its ends in our DFT code, with the learned potential PET-MAD choosing the steps, 2 runs (80 atoms): 295 to 722 s each on 16 vCPUs (AMD EPYC).", "rev-vdW-DF2 relaxation of a slab in our DFT code (64 atoms): 29 s on 16 vCPUs (AMD EPYC).", "rev-vdW-DF2 single point on a slab in our DFT code, with a search for lower electronic states, 3 runs (64 to 80 atoms): 20 to 446 s each on 16 vCPUs (AMD EPYC, Intel Xeon).", "r²SCAN+rVV10 single point on a slab in our DFT code, with a search for lower electronic states, 2 runs (64 to 80 atoms): 165 to 166 s each on 16 vCPUs (AMD EPYC).", "optB88-vdW single point on a slab in our DFT code, with a search for lower electronic states, 2 runs (64 to 80 atoms): 41 to 61 s each on 16 vCPUs (AMD EPYC).", "RPBE single point on a slab in our DFT code, with a search for lower electronic states, 2 runs (64 to 80 atoms): 45 to 123 s each on 16 vCPUs (AMD EPYC, Intel Xeon).", "searches for saddles and their ends with a learned potential, and not DFT (80 atoms): 6 s on one shared H100.", "rev-vdW-DF2 force constants of an adsorbate by finite differences in our DFT code, 3 runs (80 atoms): 540 to 1,072 s each on 16 vCPUs (AMD EPYC, Intel Xeon)."]}